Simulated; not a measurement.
{"formula": "Na2MnI5", "space_group": "Cm", "property": "magnetic ordering temperature, exchange couplings and magnons", "method": {"name": "r²SCAN linear response, with a classical Monte Carlo", "program": "The DFT code and UppASD 6.0.2"}, "notes": ["These values belong to the calculated collinear order, which may well not be the real one, and another order would have others.", "The spins are turned slightly, with all the electrons free to relax, and the energy is mapped on E = −Σ J e·e over pairs of unit vectors, so a positive J favours parallel spins.", "The response leaves out the U with which the crystal was relaxed.", "The model leaves out anisotropy, which can hold a collinear order against a small gain.", "The Curie–Weiss temperature is much rougher than an ordering temperature, and can have the wrong sign where couplings compete.", "A coupling's neighbours are the number of such pairs that an atom of its first site has, on average.", "An element's sites are numbered as they come in the structure.", "The values leave out spin–orbit coupling.", "The remaining notes are on the crystal's structure and ground state.", "r²SCAN+U+rVV10 can choose the wrong magnetic order, or give one to a crystal that really has none."], "caution": "Some of these results are doubtful; see the notes after them.", "values": {"curie_temperature_K": null, "mean_field_temperature_K": null, "curie_weiss_temperature_K": 14, "model_keeps_the_order": false, "magnon_bandwidth_meV": null, "mean_spins_with_what_they_induce_μB": {"Mn": 4.0}, "chief_couplings": [{"pair": "Mn–Mn", "distance_Å": 7.01, "neighbours": 2, "J_meV": -1.63}, {"pair": "Mn–Mn", "distance_Å": 7.22, "neighbours": 4, "J_meV": 0.3}, {"pair": "Mn–Mn", "distance_Å": 7.64, "neighbours": 4, "J_meV": -0.08}, {"pair": "Mn–Mn", "distance_Å": 9.15, "neighbours": 2, "J_meV": 1.95}, {"pair": "Mn–Mn", "distance_Å": 9.38, "neighbours": 2, "J_meV": 0.65}, {"pair": "Mn–Mn", "distance_Å": 10.97, "neighbours": 2, "J_meV": 0.16}, {"pair": "Mn–Mn", "distance_Å": 12.06, "neighbours": 2, "J_meV": 0.13}]}, "structure": {"cell": {"a": 10.974, "b": 9.383, "c": 7.005, "beta": 123.87}, "sites": [["Na", "4b", 0, 0.2215, 0], ["Mn", "2a", 0.1918, 0, 0.5799], ["I", "2a", 0.2121, 0, 0.9973], ["I", "2a", 0.4868, 0, 0.7596], ["I", "2a", 0.9009, 0, 0.227], ["I", "4b", 0.1962, 0.2898, 0.525]], "relaxed_in": "r²SCAN+U+rVV10 (U = 1.7 eV on Mn)", "starting_structure": "a calculated one from the Alexandria database"}, "ground_state": {"method": "r²SCAN+U+rVV10", "program": "dft", "energy_above_hull_meV_per_atom": 124, "magnetic_order": "ferromagnetic", "kind_of_order_is_decided_in_this_method": false}, "notes_on_the_results": {"notes": ["An oxide or a halide without a gap is often a false metal, whose couplings can be far from the real crystal's.", "In this calculation it is a metal. The moment on I1 (0.10 μB) counts as induced, and not as a spin. Induced moments are by Hirshfeld's partitioning.", "All of one atom's couplings add up to: Mn +3.64 meV. The model fades them out between 12 and 24 Å, and each sum is of the faded ones, though the chief couplings are given whole.", "Cooled in UppASD, the model ends in a spiral with a period of about 15 Å, 2.0 meV per spin below this order. That gain is 52.4% of the cooled state's energy. In that state the Mn–Mn pairs at 7.01 Å that are parallel in this order have a mean cosine of −0.99, and the Mn–Mn pairs at 7.22 Å that are parallel in this order have a mean cosine of +0.17.", "In a classical Monte Carlo (UppASD) the cooled state orders at 19 K, against 29 K in mean field. Since that state isn't the collinear order that was calculated, neither of its temperatures is given as a value. Couplings from small turns may not hold so far from the calculated order, so they suggest only that turning some spins would lower it.", "The response is on a k-mesh of 294 points, with a smearing of 0.1 eV.", "A metal's distant couplings converge slowly. In our test on 142 metals of up to 16 atoms, by the force theorem, a k-mesh 1.5 times as fine, with the couplings faded out by 36 Å, changed the mean-field temperature by a median 1%. It changed those stiffnesses and magnon speeds that we would give as values by a median 3%, and one in ten by over 14%, and it reversed the order's stability against small turns in 9 of the metals.", "The remaining notes are on the crystal's structure and ground state.", "The crystal's relaxation moved far from the starting structure.", "The magnetic order is undecided, since the lowest states are too close to rank with confidence.", "The crystal comes out as a metal with its U, which suits insulators: a U favours moments, and an order of charges or orbitals that would open a gap can be missed.", "Spin–orbit coupling takes the ground state's density of states at the Fermi level from 0.19 to 0.23 per eV per atom."]}, "run_times": {"this_property": ["r²SCAN single point (8 atoms, 48 k-points, spin-polarised, light settings): 54 s on 4 vCPUs (Intel Xeon).", "r²SCAN single point with exchange couplings (8 atoms, 294 k-points, spin-polarised): 6.9 min on 16 vCPUs (Intel Xeon).", "UppASD, classical Heisenberg Monte Carlo temperature scan with the model's ground state (1 spin and 98 couplings per cell, supercells of some thousands of spins): 17 min on 2 vCPUs (AMD EPYC).", "Together these used 2.5 vCPU-hours."]}}